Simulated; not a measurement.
{"formula": "Li2P2S6", "space_group": "C2/m", "property": "Seebeck coefficient against doping and temperature", "of": {"carriers": "electrons"}, "method": {"name": "Boltzmann equation at a constant relaxation time, on r²SCAN's bands with spin–orbit coupling", "program": "The DFT code and BoltzTraP2 26.3.1", "known_error": "In our only tests with gaps over 1 eV in r²SCAN, on three oxides and TiCoSb, whose gaps reach 2.2 eV, it fell short of all 14 measured coefficients, typically by a third."}, "notes": ["BoltzTraP2 interpolated the bands from 326 k-points that symmetry leaves distinct, and misses further points near the edges by about 1 meV.", "Each mass is that of one parabolic band with as many electrons and the same conductivity or Seebeck coefficient.", "The values without an axis are for grains of all orientations side by side. In so low a symmetry the axes are the conductivity's principal ones, which are found anew at each doping and temperature.", "While one sign of carrier conducts, the coefficient depends on how the relaxation time changes with energy, and not on its length. The second set of values has scattering in proportion to the density of states, which in doped crystals missed measurements by more, nearly always falling short, and sometimes had the wrong sign.", "The highest power factor is sought among the dopings of 10¹⁷ to 10²¹ per cm³ that give the coefficient the carriers' own sign, and leave the Fermi level within 0.5 eV of the gap.", "Doping only moves the Fermi level in the static crystal's bands, which is crude at 10²¹ per cm³. Phonon drag and polarons are left out, and whether the crystal can be so doped or so heated isn't calculated.", "The remaining notes are on the crystal's structure and ground state.", "The gap in r²SCAN is typically 20 to 30% too narrow, by our tests."], "structure": {"cell": {"a": 11.231, "b": 7.065, "c": 6.61, "beta": 125.88}, "sites": [["Li", "4g", 0, 0.2423, 0], ["P", "4i", 0.1519, 0, 0.5769], ["S", "4h", 0, 0.2205, 0.5], ["S", "4i", 0.1943, 0, 0.3226], ["S", "4i", 0.3199, 0, 0.9344]], "relaxed_in": "r²SCAN", "starting_structure": "a measured one from the Crystallography Open Database"}, "values": {"net_doping_per_cm3": [1e+18, 1e+19, 1e+20, 1e+21], "seebeck_coefficient_microvolt_per_K": {"300 K": [-568, -370, -182, -60], "600 K": [-662, -464, -270, -110], "900 K": [-715, -517, -321, -140]}, "seebeck_coefficient_with_scattering_by_density_of_states_microvolt_per_K": {"300 K": [-518, -322, -140, -14], "600 K": [-602, -404, -210, -49], "900 K": [-653, -455, -259, -85]}, "seebeck_coefficient_by_axis_microvolt_per_K": {"best conducting": {"300 K": [-553, -356, -195, -73], "600 K": [-682, -484, -290, -128], "900 K": [-738, -539, -343, -159]}, "second": {"300 K": [-582, -384, -167, -39], "600 K": [-635, -437, -243, -81], "900 K": [-685, -486, -290, -112]}, "third": {"300 K": [-572, -375, -188, -60], "600 K": [-664, -466, -272, -97], "900 K": [-706, -508, -310, -116]}}, "conductivity_over_relaxation_time_1e18_per_ohm_m_s": {"300 K": [0.018, 0.18, 1.8, 16], "600 K": [0.017, 0.17, 1.6, 15], "900 K": [0.015, 0.15, 1.5, 13]}, "conductivity_over_relaxation_time_by_axis_1e18_per_ohm_m_s": {"best conducting": {"300 K": [0.023, 0.23, 2.2, 25], "600 K": [0.023, 0.23, 2.3, 24], "900 K": [0.023, 0.23, 2.3, 23]}, "second": {"300 K": [0.021, 0.22, 2.2, 14], "600 K": [0.019, 0.18, 1.8, 12], "900 K": [0.015, 0.14, 1.4, 10]}, "third": {"300 K": [0.0084, 0.084, 0.85, 8.4], "600 K": [0.0083, 0.083, 0.83, 7.4], "900 K": [0.0074, 0.074, 0.73, 6.2]}}, "fermi_level_above_the_conduction_band_bottom_eV": {"300 K": [-0.11, -0.05, 0.03, 0.19], "600 K": [-0.27, -0.15, -0.02, 0.17], "900 K": [-0.46, -0.28, -0.09, 0.14]}, "conductivity_mass_in_electron_masses": {"300 K": [1.6, 1.6, 1.6, 1.8], "600 K": [1.7, 1.7, 1.7, 1.9], "900 K": [1.9, 1.9, 1.9, 2.1]}, "seebeck_mass_in_electron_masses": {"300 K": [1.8, 1.8, 1.8, 2.1], "600 K": [1.8, 1.8, 1.9, 2.0], "900 K": [1.9, 1.9, 1.9, 1.8]}, "highest_power_factor_over_relaxation_time_1e10_W_per_m_K2_s": {"300 K": 6.2, "600 K": 18, "900 K": 26}, "doping_at_that_power_factor_per_cm3": {"300 K": 2e+20, "600 K": 7e+20, "900 K": 7e+20}, "seebeck_coefficient_at_that_power_factor_microvolt_per_K": {"300 K": -136, "600 K": -131, "900 K": -165}, "gap_of_these_bands_eV": 2.12}, "ground_state": {"method": "r²SCAN", "program": "dft", "energy_above_hull_meV_per_atom": 16, "magnetic_order": "none"}, "notes_on_the_results": {"notes": ["The bands have a gap of 2.12 eV, against a gap of 2.12 eV without spin–orbit coupling.", "Within 0.3 eV of their bottom, the conduction bands have minima at the zone-boundary point k = (0, 0, 0.5) (one valley). Here k is in the reciprocal axes of the conventional cell. Valleys with a barrier of under 15 meV between them count as one."]}, "run_times": {"this_property": ["r²SCAN+SOC single point with band energies, 3 runs (10 atoms, 48 k-points): from 7 s (bands at 22 k-points) to 29 s (bands at 287 k-points) on 16 vCPUs (AMD EPYC), summing to 46 s.", "BoltzTraP2, band interpolation and Boltzmann transport (10 atoms, 8 bands, 326 irreducible k-points): 5 s on 4 vCPUs (Intel Xeon).", "BoltzTraP2, band interpolation and search for valleys (10 atoms, 8 bands, 326 irreducible k-points): 3 s on 4 vCPUs (Intel Xeon).", "Together these used 13 vCPU-minutes."]}}